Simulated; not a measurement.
{"formula": "CoAl2Se4", "space_group": "R-3m", "property": "one free layer's structure and bands, and the energy to peel it off the crystal", "method": {"name": "r²SCAN+rVV10, with HSE06 for the gap that is marked so", "program": "dft", "known_error": "Layers with moments or a Hubbard U are all but untested against measurement, and in our tests of r²SCAN+rVV10 on others its exfoliation energies lay within the wide scatter of measurements for three crystals and 35% under the one measurement for a fourth, the gaps of 11 monolayers were on average a fifth narrower than tunnelling spectra give on a substrate (which itself narrows them), and the ionisation energies of three dichalcogenides were within 0.15 eV of the usual values on a substrate, so that with the narrow gaps their affinities came out 0.4 to 0.6 eV too large, while wide-gap BN's ionisation energy was 1.5 eV too small. Those tests were all without HSE06."}, "notes": ["The gap is called direct or indirect in the zone of the layer's magnetic cell.", "The layer's values leave out spin–orbit coupling.", "The free layer keeps the order of spins that it has within the crystal, and no other was tried.", "The crystal's spins or orbitals distort it. The bulk structure given here averages that out, but the layer keeps it, and its strain and contacts are counted from the distorted crystal.", "The shortest contact between the crystal's layers is Se–Se.", "The layer was relaxed with about 14 Å of vacuum between its images, keeping its symmetry, and wasn't tested for distortions or unstable vibrations. Its cell is converged to about 0.3% by its stress, with any steps made between relaxations in fixed cells.", "The space group and the ground state are the bulk crystal's, as are the sizes of the errors in the later notes, though their warnings about the method hold for the layer too.", "The remaining notes are on the crystal's structure and ground state.", "Without a U, the gap in r²SCAN+rVV10 of a compound with moments on an open d shell can be several times too narrow.", "r²SCAN+rVV10 can choose the wrong magnetic order, or give one to a crystal that really has none.", "r²SCAN puts the magnetic metals Cr, Fe and Co too low in energy beside many of their compounds, so this crystal's energy above the hull may be too high."], "caution": "Some of these results are doubtful; see the notes after them.", "values": {"exfoliation_energy_meV_per_Å2": 15.3, "exfoliation_energy_meV_per_atom": 27, "layer_band_gap_eV": 0.61, "layer_gap_is_direct": true, "layer_valence_top_at": "Γ", "layer_conduction_bottom_at": "Γ", "layer_band_gap_hse06_eV": 2.09, "layer_ionisation_energy_eV": 4.48, "layer_electron_affinity_eV": 3.87, "layer_magnetic_order": "antiferromagnetic", "layer_thickness_between_outermost_nuclei_Å": 9.45, "layer_strain_when_freed_percent": 0.0, "layer_spacing_in_the_crystal_Å": 12.81, "shortest_contact_between_layers_Å": 4.01}, "structure": {"free_layer": {"layer_group_in_its_standard_setting": "p2/b11", "cell": {"a": 6.559, "b": 7.61, "gamma": 90.0}, "columns": ["element", "x", "y", "height_Å", "moment_within_its_sphere_μB"], "atoms": [["Co", 0.25, 0.3734, 0.0, -2.42], ["Co", 0.25, 0.8734, 0.0, 2.42], ["Co", 0.75, 0.1266, 0.0, -2.42], ["Co", 0.75, 0.6266, 0.0, 2.42], ["Al", 0.0909, 0.125, -3.633, 0.0], ["Al", 0.0909, 0.625, -3.633, 0.0], ["Al", 0.5909, 0.375, -3.633, 0.0], ["Al", 0.5909, 0.875, -3.633, 0.0], ["Al", 0.4091, 0.125, 3.633, 0.0], ["Al", 0.4091, 0.625, 3.633, 0.0], ["Al", 0.9091, 0.375, 3.633, 0.0], ["Al", 0.9091, 0.875, 3.633, 0.0], ["Se", 0.257, 0.375, -4.725, 0.0], ["Se", 0.257, 0.875, -4.725, 0.0], ["Se", 0.757, 0.125, -4.725, 0.0], ["Se", 0.757, 0.625, -4.725, 0.0], ["Se", 0.088, 0.1237, -1.325, -0.02], ["Se", 0.088, 0.6237, -1.325, 0.02], ["Se", 0.588, 0.3763, -1.325, -0.02], ["Se", 0.588, 0.8763, -1.325, 0.02], ["Se", 0.412, 0.1237, 1.325, -0.02], ["Se", 0.412, 0.6237, 1.325, 0.02], ["Se", 0.912, 0.3763, 1.325, -0.02], ["Se", 0.912, 0.8763, 1.325, 0.02], ["Se", 0.243, 0.375, 4.725, 0.0], ["Se", 0.243, 0.875, 4.725, 0.0], ["Se", 0.743, 0.125, 4.725, 0.0], ["Se", 0.743, 0.625, 4.725, 0.0]], "relaxed_in": "r²SCAN+rVV10"}, "bulk_crystal": {"cell": {"a": 3.796, "c": 38.435}, "sites": [["Co", "3a", 0, 0, 0], ["Al", "6c", 0, 0, 0.2388], ["Se", "6c", 0, 0, 0.1229], ["Se", "6c", 0, 0, 0.2989]], "relaxed_in": "r²SCAN+rVV10", "starting_structure": "a calculated one from the Alexandria database"}}, "ground_state": {"method": "r²SCAN+rVV10", "program": "dft", "energy_above_hull_meV_per_atom": 42, "magnetic_order": "antiferromagnetic", "kind_of_order_is_decided_in_this_method": false}, "notes_on_the_results": {"notes": ["Where the edges lie is less sure than the gap, since other valleys may come close.", "In HSE06, by the DFT code, at the same positions and without spin–orbit coupling, the layer's gap is 2.09 eV. The crystal's gap in HSE06 is 1.99 eV.", "The cell given is the layer's magnetic one, with 2 times the area of its chemical cell.", "The remaining notes are on the crystal's structure and ground state.", "The magnetic order is undecided, since the states that were compared may fill their orbitals differently.", "In its magnetic order, a distortion strains the crystal by up to 0.5% and shifts atoms by up to 0.02 Å, which is averaged out in the structure that is given."]}, "run_times": {"this_property": ["r²SCAN+rVV10 single point, 6 runs (28 atoms, spin-polarised): from 28 s (20 k-points, cell with vacuum) to 52 s (60 k-points) on 16 vCPUs (AMD EPYC), summing to 4.4 min.", "r²SCAN+rVV10 relaxation in a fixed cell, 3 runs (28 atoms, 20 k-points, spin-polarised, cell with vacuum): from 28 s (2 steps) to 38 s (4 steps) on 16 vCPUs (AMD EPYC), summing to 99 s.", "r²SCAN+rVV10 single point with band energies, 2 runs (28 atoms, 20 k-points, spin-polarised, cell with vacuum): 44 s (bands at 10 k-points) and 73 s (bands at 36 k-points) on 16 vCPUs (AMD EPYC).", "HSE06 single point with band energies, 2 runs (28 atoms, bands at 2 k-points, spin-polarised): 84 s (12 k-points) and 98 s (9 k-points, cell with vacuum) on 32 vCPUs (AMD EPYC).", "Together these used 3.7 vCPU-hours."]}}